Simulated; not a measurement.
{"formula": "GeSb4S7", "space_group": "P2_1/m", "property": "point defect", "of": {"defect": "Sb vacancy", "site": ["Sb", "2e", 0.8479, 0.25, 0.4515]}, "method": {"name": "r²SCAN+rVV10 supercell at one k-point, searched from several starting structures in PBEsol, corrected for its size, and set against HSE06's band edges", "program": "VASP 6.6.1, with our DFT code for the band edges and the permittivity, and pydefect 0.10.1 for the correction", "known_error": "This sort of defect wasn't checked systematically, but donors' levels deeper than 0.1 eV were 0.4 eV from measured ones on average, and anion vacancies' 0.6 eV; formation energies were 0.5 eV off for Schottky and Frenkel pairs, nearly all in halides, and a like calculation of neutral oxygen vacancies was 0.8 eV off."}, "notes": ["Charges from +1 to −3 were calculated, in a supercell of 72 atoms whose images lie 11.3 Å apart. There, at one mean-value k-point, away from Γ, VASP relaxed 31 defect structures with PBEsol, and then, with r²SCAN+rVV10, the best at each charge that the defect held. A relaxation stops, often at its first step in the second functional, once it is predicted to gain under 4 meV more in the first or 8 meV in the second, and that gain is counted. One that runs out of steps may have up to 50 meV left. The size correction (after Kumagai and Oba) uses a static permittivity of 11 to 90 by axis. Of three sites it is on the one that is lowest at a charge of −3, by 0.28 and 0.86 eV in PBEsol. Its other charges were started only there, and on another site its levels may differ. Of the four sites that Sb has, only three were calculated.", "At a charge of −1 or above, the vacancy's holes can bond the anions around it in many ways. So further starting structures brought those anions together, or moved one towards the empty site. The most promising new structures, if any, were also relaxed in r²SCAN+rVV10, and count where it finds them clearly lower. A still lower one isn't ruled out.", "Only the nearest neighbours are listed, so longer bonds may be left out.", "The remaining notes are on the crystal's structure and ground state.", "The gap in r²SCAN+rVV10 is typically 20 to 30% too narrow, by our tests."], "caution": "Some of these results are doubtful; see the notes after them.", "structure": {"cell": {"a": 11.343, "b": 3.814, "c": 13.97, "beta": 104.97}, "sites": [["Ge", "2e", 0.1377, 0.25, 0.2924], ["Sb", "2e", 0.4245, 0.25, 0.8759], ["Sb", "2e", 0.555, 0.25, 0.613], ["Sb", "2e", 0.8378, 0.25, 0.0272], ["Sb", "2e", 0.8479, 0.25, 0.4515], ["S", "2e", 0.0099, 0.25, 0.6088], ["S", "2e", 0.026, 0.25, 0.8923], ["S", "2e", 0.261, 0.25, 0.4617], ["S", "2e", 0.3926, 0.25, 0.0434], ["S", "2e", 0.5409, 0.25, 0.3172], ["S", "2e", 0.7386, 0.25, 0.7524], ["S", "2e", 0.7467, 0.25, 0.1744]], "relaxed_in": "r²SCAN+rVV10", "starting_structure": "a guess, made by putting other elements into another crystal's structure, and relaxing or resizing it with learned potentials"}, "values": {"host_band_gap_eV": 1.63, "stable_charges": [1, -1, -3], "further_charges_may_be_stable": true, "transition_levels": [{"charges": "+1/-1", "above_valence_band_eV": 0.52, "below_conduction_band_eV": 1.11}, {"charges": "-1/-3", "above_valence_band_eV": 0.54, "below_conduction_band_eV": 1.09}], "formation_energy_with_fermi_level_at_valence_band_top_eV": {"+1": 1.42, "-1": 2.46, "-3": 3.54}, "formation_energy_with_fermi_level_in_mid_gap_eV": 1.1, "growth_for_these_energies": {"favours_the_defect": "most", "chemical_potentials_from_elements_at_0_K_eV": {"Sb": 0.0}, "in_equilibrium_with": ["the phases into which the crystal would decompose, in its place", "elemental Sb"]}}, "ground_state": {"method": "r²SCAN+rVV10", "program": "our DFT code", "energy_above_hull_meV_per_atom": 25, "magnetic_order": "none"}, "notes_on_the_results": {"notes": ["Aligned by the mean electrostatic potential, HSE06's valence-band top lies 0.25 eV below r²SCAN+rVV10's, and its conduction-band bottom 0.16 eV above r²SCAN+rVV10's, whose gap is 1.22 eV with the supercell's settings. These values leave out spin–orbit coupling, which narrows the ground state's gap by 0.03 eV. Unless it is said below, a deep level stays put while those edges move, so its depth changes by that edge's shift.", "The level (+1/−1) is where those two charges cross, but the charge 0 may be stable between them, since its hole might trap itself in so polar a crystal, and no distortion that would trap it was calculated. The charge of +1 may not be stable at all, since the state at a charge of 0 may lie lower. The level (−1/−3) takes more than one electron at once (negative U), and there the charge −2 lies 0.21 eV higher with its hole self-trapped (and its self-interaction taken out).", "At a charge of −3, its 5 nearest S (at first 2.47 to 2.77 Å away) move by up to 0.3 Å outwards. At a charge of −1, one S atom nearby moves 1.1 Å towards the site, and then has 1 S at 2.08 Å and 1 Sb at 2.52 Å. At a charge of +1, one S atom nearby moves 2.1 Å, into the empty site, and then has 2 S at 2.09 Å.", "These energies put the crystal 25 meV per atom above its competing phases of other formulas, which is within the functional's error, so it is taken as level with them, which narrows the chemical potentials' range or fixes them.", "The following capture's numbers are only for information, and aren't settled, since one of its two states is never stable. At a charge of −2 the defect can capture an electron from the conduction-band bottom, which frees 1.30 eV. The atoms then move, by 4.3 amu^½ Å in mass-weighted distance, and give 0.55 eV to phonons, so the emission peaks at 0.75 eV. Of that relaxation, 0.18 eV is the correction for the cell's size, mostly for the ions' polarisation beyond it. The motion and its forces are only those within the cell. By the forces that set off that motion, the phonons' mean energy is 26 meV, and so the Huang–Rhys factor is 21. That makes the band 0.28 eV wide at half its height in the cold, and 0.41 eV at 300 K. The two states' parabolas cross 0.26 eV up, which is the classical barrier to capture without light. Any error in HSE06's gap passes into these energies. This capture is at the level (−2/−3), 0.33 eV above the valence-band top and 1.30 eV below the conduction-band bottom. That isn't among the levels above, since the state at a charge of −2 misses being stable by 0.21 eV where it comes nearest. In that state the hole traps itself. 30% of its orbital is on one Ge, with 39% in all on four S nearby. The Ge's 3 bonds to S, of 2.40 to 2.67 Å, shorten by between 0.09 and 0.15 Å. The Ge moves 0.20 Å relative to those neighbours. Another bond of 2.67 Å, between one S and one Sb, lengthens by 0.16 Å.", "These further numbers aren't settled. By r²SCAN+rVV10's own states, at +1, 0, −1 and −3, without the trapped one, (0/−1) lies 0.42 eV inside the valence band.", "With the Fermi level at the valence-band top, the formation energy is 3.21 eV at a charge of −2. By these runs that charge is never stable.", "With the Fermi level less than 0.45 eV below the conduction-band bottom its energy is below zero, so it would form until it had pushed the Fermi level back.", "The remaining notes are on the crystal's structure and ground state.", "Learned potentials relaxed some other structures of this formula and put them higher, and DFT didn't calculate them, so one may still be lower."]}, "run_times": {"this_property": ["Our DFT code, r²SCAN single point (24 atoms, 18 k-points): 16 s on 4 vCPUs (AMD EPYC).", "Our DFT code, r²SCAN single point (24 atoms, 72 k-points): 10 s on 16 vCPUs (AMD EPYC).", "Our DFT code, r²SCAN single point with band energies, 3 runs (24 atoms): from 12 s (42 k-points, bands at 4 k-points) to 15 s (18 k-points, bands at 26 k-points) on 16 vCPUs (AMD EPYC), summing to 42 s.", "Our DFT code, HSE06 single point with band energies (24 atoms, 30 k-points, bands at 4 k-points): 5.1 min on 32 vCPUs (AMD EPYC).", "Our DFT code, r²SCAN DFPT Γ-point phonons, permittivity and Born charges with their ground state (24 atoms, 42 k-points, further k-points of its own for the field's response): 3.6 min on 16 vCPUs (AMD EPYC).", "Our DFT code, r²SCAN DFPT Γ-point phonons with their ground state (24 atoms, 160 k-points): 11 min on 16 vCPUs (AMD EPYC).", "pydefect, finite-size charge corrections, 40 runs: 2 to 7 s each on 4 vCPUs, summing to 1.8 min.", "Its runs, timed or not, include those on the perfect crystal, and any on an element, but not those behind its hull of competing phases."]}}